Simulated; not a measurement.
{"formula": "NdTe2", "space_group": "P4/nmm", "property": "cell", "units": {"volume": "Å³ per atom", "a": "Å", "c": "Å"}, "notes": ["A calculated cell leaves out zero-point and thermal expansion, unless its method names them.", "The starting structure is a calculated one from the Materials Project, with 6 atoms in the primitive cell.", "Our PAW files hold the 4f electrons of Nd in the core, as those of a trivalent ion, so its 4f moments and levels are left out unless a method treats that shell by name.", "A method without structure_from relaxed the crystal itself. Its time sums all of its runs on this crystal, with any search of magnetic orders. A method with structure_from starts from that ground state, whose runs its time leaves out, and so does one with relaxed_again_from, which then relaxes the crystal by its own method. Runs on elements and free atoms, which many crystals share, are mostly left out too. Machines differ, so like runs' times can differ severalfold. K-points are counted before symmetry."], "calculated": {"the local density approximation": [{"method": "LDA", "program": "our DFT code", "values": {"volume": 28.93, "a": 4.407, "c": 8.938}, "vCPU_hours": 0.094, "longest_run": "Our DFT code, LDA relaxation (6 atoms, 512 k-points, 4 steps): 21 s on 4 vCPUs (AMD EPYC)"}], "GGAs": [{"method": "AM05", "program": "VASP 6.6.1", "values": {"volume": 29.69, "a": 4.433, "c": 9.067}}, {"method": "BLYP", "program": "our DFT code", "values": {"volume": 33.43, "a": 4.629, "c": 9.36}, "vCPU_hours": 0.1, "longest_run": "Our DFT code, BLYP relaxation (6 atoms, 432 k-points, 4 steps): 21 s on 4 vCPUs (AMD EPYC)"}, {"method": "PBE", "program": "VASP 6.6.1", "values": {"volume": 31.1, "a": 4.503, "c": 9.201}}, {"method": "PBE", "program": "our DFT code", "values": {"volume": 31.15, "a": 4.519, "c": 9.153}, "vCPU_hours": 0.098, "longest_run": "Our DFT code, PBE relaxation (6 atoms, 486 k-points, 4 steps): 23 s on 4 vCPUs (AMD EPYC)"}, {"method": "PBEsol", "program": "our DFT code", "values": {"volume": 29.62, "a": 4.44, "c": 9.016}, "vCPU_hours": 0.1, "longest_run": "Our DFT code, PBEsol relaxation (6 atoms, 486 k-points, 5 steps): 26 s on 4 vCPUs (AMD EPYC)"}, {"method": "PBEsol", "program": "VASP 6.6.1", "values": {"volume": 29.62, "a": 4.431, "c": 9.053}}, {"method": "revPBE", "program": "our DFT code", "values": {"volume": 31.84, "a": 4.552, "c": 9.217}, "vCPU_hours": 0.11, "longest_run": "Our DFT code, revPBE relaxation (6 atoms, 486 k-points, 4 steps): 23 s on 4 vCPUs (AMD EPYC)"}, {"method": "RPBE", "program": "our DFT code", "values": {"volume": 32.1, "a": 4.564, "c": 9.246}, "vCPU_hours": 0.099, "longest_run": "Our DFT code, RPBE relaxation (6 atoms, 486 k-points, 4 steps): 23 s on 4 vCPUs (AMD EPYC)"}], "GGAs with dispersion forces": [{"method": "BEEF-vdW", "program": "VASP 6.6.1", "values": {"volume": 31.7, "a": 4.555, "c": 9.169}}, {"method": "optB86b-vdW", "program": "VASP 6.6.1", "values": {"volume": 30.44, "a": 4.475, "c": 9.12}}, {"method": "optB88-vdW", "program": "VASP 6.6.1", "values": {"volume": 31.23, "a": 4.535, "c": 9.113}}, {"method": "PBE+D3", "program": "our DFT code", "values": {"volume": 29.82, "a": 4.45, "c": 9.035}, "vCPU_hours": 0.1, "longest_run": "Our DFT code, PBE+D3 relaxation (6 atoms, 486 k-points, 5 steps): 27 s on 4 vCPUs (AMD EPYC)"}, {"method": "rev-vdW-DF2", "program": "VASP 6.6.1", "values": {"volume": 30.49, "a": 4.477, "c": 9.127}}, {"method": "revPBE+D3", "program": "our DFT code", "values": {"volume": 29.38, "a": 4.428, "c": 8.99}, "vCPU_hours": 0.11, "longest_run": "Our DFT code, revPBE+D3 relaxation (6 atoms, 486 k-points, 5 steps): 28 s on 4 vCPUs (AMD EPYC)"}, {"method": "rVV10", "program": "VASP 6.6.1", "values": {"volume": 32.18, "a": 4.581, "c": 9.202}}, {"method": "vdW-DF-cx", "program": "VASP 6.6.1", "values": {"volume": 29.94, "a": 4.449, "c": 9.073}}, {"method": "vdW-DF2", "program": "VASP 6.6.1", "values": {"volume": 34.45, "a": 4.689, "c": 9.404}}, {"method": "vdW-DF3-opt2", "program": "VASP 6.6.1", "values": {"volume": 30.33, "a": 4.469, "c": 9.111}}], "meta-GGAs": [{"method": "LAK", "program": "VASP 6.6.1", "values": {"volume": 32.72, "a": 4.593, "c": 9.306}}, {"method": "MS2", "program": "VASP 6.6.1", "values": {"volume": 29.9, "a": 4.443, "c": 9.088}}, {"method": "revTPSS", "program": "VASP 6.6.1", "values": {"volume": 30.28, "a": 4.465, "c": 9.112}}, {"method": "r²SCAN", "program": "our DFT code", "values": {"volume": 31.13, "a": 4.521, "c": 9.14}}, {"method": "r²SCAN", "program": "VASP 6.6.1", "values": {"volume": 31.12, "a": 4.518, "c": 9.147}}, {"method": "r²SCAN+D3", "program": "our DFT code", "values": {"volume": 30.55, "a": 4.494, "c": 9.079}, "vCPU_hours": 0.2, "longest_run": "Our DFT code, r²SCAN+D3 relaxation (6 atoms, 486 k-points, 4 steps): 27 s on 16 vCPUs (Intel Xeon)"}, {"method": "r²SCAN+D4", "program": "our DFT code", "values": {"volume": 30.77, "a": 4.504, "c": 9.102}, "vCPU_hours": 0.12, "longest_run": "Our DFT code, r²SCAN+D4 single point with band energies (6 atoms, 216 k-points, bands at 126 k-points): 11 s on 4 vCPUs (AMD EPYC)"}, {"method": "r²SCAN+rVV10", "program": "our DFT code", "values": {"volume": 30.64, "a": 4.498, "c": 9.087}}, {"method": "r²SCAN-L", "program": "VASP 6.6.1", "values": {"volume": 31.11, "a": 4.52, "c": 9.137}}, {"method": "SCAN", "program": "VASP 6.6.1", "values": {"volume": 30.71, "a": 4.48, "c": 9.182}}], "hybrid functionals": [{"method": "B3LYP", "program": "our DFT code", "values": {"volume": 32.49, "a": 4.578, "c": 9.303}, "vCPU_hours": 0.9, "longest_run": "Our DFT code, B3LYP relaxation (6 atoms, 64 k-points, 5 steps): 3.0 min on 16 vCPUs (Intel Xeon)"}, {"method": "HSE06", "program": "our DFT code", "values": {"volume": 30.56, "a": 4.481, "c": 9.132}, "vCPU_hours": 0.74, "longest_run": "Our DFT code, HSE06 relaxation (6 atoms, 64 k-points, 4 steps): 2.0 min on 16 vCPUs (Intel Xeon)"}, {"method": "HSE06+D3", "program": "our DFT code", "values": {"volume": 28.86, "a": 4.399, "c": 8.949}, "vCPU_hours": 0.75, "longest_run": "Our DFT code, HSE06+D3 relaxation (6 atoms, 64 k-points, 5 steps): 2.2 min on 16 vCPUs (Intel Xeon)"}, {"method": "HSEsol", "program": "our DFT code", "values": {"volume": 29.64, "a": 4.436, "c": 9.036}, "vCPU_hours": 0.57, "longest_run": "Our DFT code, HSEsol relaxation (6 atoms, 64 k-points, 5 steps): 1.7 min on 16 vCPUs (AMD EPYC)"}, {"method": "PBE0", "program": "our DFT code", "values": {"volume": 30.57, "a": 4.481, "c": 9.136}, "vCPU_hours": 0.48, "longest_run": "Our DFT code, PBE0 relaxation (6 atoms, 64 k-points, 4 steps): 84 s on 16 vCPUs (AMD EPYC)"}, {"method": "r²SCAN0", "program": "our DFT code", "values": {"volume": 30.73, "a": 4.492, "c": 9.139}, "vCPU_hours": 0.64, "longest_run": "Our DFT code, r²SCAN0 relaxation (6 atoms, 64 k-points, 4 steps): 2.0 min on 16 vCPUs (AMD EPYC)"}, {"method": "r²SCANh", "program": "our DFT code", "values": {"volume": 30.94, "a": 4.501, "c": 9.162}, "vCPU_hours": 0.53, "longest_run": "Our DFT code, r²SCANh relaxation (6 atoms, 64 k-points, 4 steps): 94 s on 16 vCPUs (AMD EPYC)"}]}, "without_a_value": [{"methods": ["HSE06 in VASP"], "why": "Our set-up doesn't run it."}, {"methods": ["r²SCAN in ABINIT"], "why": "Our set-up doesn't run it."}, {"methods": ["OFR2 in VASP"], "why": "Our set-up doesn't run it."}]}